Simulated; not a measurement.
{"formula": "La4IrPtAu2", "space_group": "P2/m", "property": "Mössbauer parameters", "of": {"nucleus": "193Ir"}, "method": {"name": "r²SCAN", "program": "dft", "known_error": "These runs use's own PAW data, which differ from the ground state's."}, "notes": ["Spin–orbit coupling is left out, which can move the gradients at and beside Ir, Pt and Au. In our tests it moved some heavy elements' by next to nothing, and Bi's in Bi₂Se₃ by over half."], "structure": {"cell": {"a": 7.391, "b": 4.272, "c": 7.576, "beta": 109}, "sites": [["La", "2m", 0.2508, 0, 0.7741], ["La", "2n", 0.2348, 0.5, 0.2235], ["Ir", "1a", 0, 0, 0], ["Pt", "1e", 0.5, 0.5, 0], ["Au", "1f", 0, 0.5, 0.5], ["Au", "1g", 0.5, 0, 0.5]], "relaxed_in": "r²SCAN", "starting_structure": "a calculated one from the Alexandria database"}, "values": {"sites": {"Ir": {"isomer_shift_mm_per_s": 3.62, "quadrupole_splitting_mm_per_s": -0.92, "Vzz_1e21_V_per_m2": -5.92, "asymmetry": 0.27, "Vzz_axis": "at 73° to its shortest bond (to La)"}}}, "ground_state": {"method": "r²SCAN", "program": "dft", "energy_above_hull_meV_per_atom": 32, "magnetic_order": "none"}, "notes_on_the_results": {"notes": ["The parameters are for atoms at rest. Velocities are for the γ ray of 73 keV. The splitting has the sign of eQVzz, for the ground level's tabulated quadrupole moment Q of +751 mb (Stone, IAEA, INDC(NDS)-0833, 2021).", "By Löwdin's projections in the DFT code, Ir's d orbitals hold 8.17 electrons, and dxy + dx²−y² − (dxz + dyz)/2 − dz² is −0.03, with z along the axis of Vzz. These counts move charge from anions to cations, so they compare only between sites with like neighbours, and to about 0.03 electron. A positive imbalance makes Vzz more positive, but uneven p orbitals, which aren't counted, often outweigh it.", "The isomer shift is against Ir metal, from the density at the nucleus by a straight line that is fitted to the measured shifts of 7 sites. So few sites make the known error itself unsure, and five of them are complex ions, which we calculated in salts of our own choice."]}, "run_times": {"this_property": ["r²SCAN single point with electric field gradients (8 atoms, 1,760 k-points): 60 s on 16 vCPUs (Intel Xeon).", "r²SCAN single point with electric field gradients on a coarser k-mesh as a check (8 atoms, 864 k-points): 1.8 min on 4 vCPUs (Intel Xeon).", "r²SCAN single point (8 atoms, 384 k-points): 21 s on 16 vCPUs (AMD EPYC).", "Together these used 29 vCPU-minutes."]}}